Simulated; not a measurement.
{"material": "Mg₀.₁₈₇₅Cd₀.₀₆₂₅Zn₀.₇₅O/ZnO on GaN(0001)", "family": "junctions of wurtzite nitrides and oxides", "design": {"substrate": "GaN", "face": "0001", "first": "Mg0.1875Cd0.0625Zn0.75O", "second": "ZnO"}, "junction": "Mg₀.₁₈₇₅Cd₀.₀₆₂₅Zn₀.₇₅O/ZnO on GaN(0001)", "substrate": "GaN", "face": "0001", "method": "VASP. Each layer is strained to the substrate's lattice and relaxed in r²SCAN+rVV10. Its band edges are HSE06's, plus the shift that spin–orbit coupling gives the valence edge in r²SCAN. A superlattice of the two, relaxed in r²SCAN, lines them up. An alloy's conduction edge is the centre of its lowest unfolded valley.", "check_against_measurements": {"summary": "Against ten measured wurtzite junctions, all with GaN or ZnO as one side, changes in the barrier for holes were worse than predicting none. That comes from ScAlN on GaN, which missed a second-hand value (Jin et al., 2020, as quoted by Lonergan et al., 2026) by 0.79 eV. Our DFT code gives the same barrier within 0.01, and the cause is unchecked. Scandium was left out of these rules after that was seen. The other nine missed by 0.07 on average, where their measured barriers average only 0.11 and none is over 0.25, so they miss the bar too. Of four barriers for electrons, two came out at about half the measured value, and one at over twice it. Larger barriers are unchecked, and the gaps weren't scored.", "properties": {"barrier for electrons": {"bar": "missed, with only four measured junctions against the six needed, which were 0.18 eV off on barriers that average 0.33", "least_change_taken_as_resolved": "0.35 eV"}, "barrier for holes": {"bar": "missed, with an error in a change of 0.25 eV, or 0.09 without one junction with scandium, where predicting no change has 0.17 and the bar is half of that", "least_change_taken_as_resolved": "0.35 eV"}}, "failed": {"barrier for holes, counting one junction with scandium, which was then left out of the family": "an error in a change of 0.25 eV, against a bar of 0.09 and 0.17 for predicting no change"}}, "limits": "The atoms are at rest and the interfaces abrupt. Each layer is taken as coherent and uniform, whether or not it could be grown so. This method's gaps are mostly too small, by up to about 0.3 eV in cubic III–V compounds, 0.5 in cubic II–VI ones and 0.9 in ZnO, so it can close a narrow gap that is really open. On this polar face the layers' polarisation gives them fields. The barriers are the steps at the interfaces, without those. An alloy's small cell can split its top valence bands without any strain, which lifts its valence edge. The small cell also mixes the valleys, so the conduction edge can lie 0.3 eV above the cell's lowest level, and is then uncertain by about 0.1. The line-up is the mean over two cuts of the alloy's cell, of which the first is shown.", "definition": "A barrier is the step in energy that a carrier meets in passing from the first layer into the second, as the mean of the superlattice's two interfaces. For electrons it is the second layer's conduction edge less the first's, and for holes the first layer's valence edge less the second's.", "barriers_eV": {"HSE06": {"electrons": -0.062, "holes": -0.155}, "HSE06 with spin–orbit coupling": {"electrons": -0.062, "holes": -0.166}}, "alignment_as_calculated": "of type I, with both carriers in the second layer, though its smaller barrier is near enough to zero for the method's error to change the type", "fields_along_0001_in_the_superlattices_layers_MV_per_cm": [-0.5, 0.6], "first_layer": {"material": "Mg0.1875Cd0.0625Zn0.75O", "cell": "one special quasirandom structure of 32 atoms", "unstrained_a_by_Vegards_law_A": 3.252, "mean_strain_in_plane_percent": -2.15, "strain_along_growth_axis_percent": 1.97, "mean_tensile_stress_in_plane_GPa": -4.9, "mean_bond_lengths_A": {"Cd–O": 2.144, "Mg–O": 1.947, "Zn–O": 1.962}, "band_gap_eV": {"HSE06": 2.694, "HSE06 with spin–orbit coupling": 2.688}, "HSE06_valleys_above_conduction_edge_eV": {"Γ": [0.0], "U": [4.54, 4.57, 4.57], "M": [5.2, 5.24, 5.26], "K": [6.02]}, "r2SCAN_splitting_of_top_two_valence_bands_by_strain_and_the_cells_low_symmetry_eV": 0.039, "structure_before_relaxing": {"cell_A": [[6.364, 0.0, 0.0], [-3.182, 5.511, 0.0], [0.0, 0.0, 10.638]], "symbols": ["Mg", "O", "Zn", "O", "Zn", "O", "Zn", "O", "Cd", "O", "Zn", "O", "Zn", "O", "Zn", "O", "Zn", "O", "Zn", "O", "Zn", "O", "Mg", "O", "Zn", "O", "Zn", "O", "Mg", "O", "Zn", "O"], "positions_A": [[0.0, 1.837, 1.33], [0.0, 1.837, 3.324], [1.591, 0.919, 3.989], [1.591, 0.919, 0.665], [0.0, 1.837, 6.649], [0.0, 1.837, 8.643], [1.591, 0.919, 9.308], [1.591, 0.919, 5.984], [-1.591, 4.593, 1.33], [-1.591, 4.593, 3.324], [0.0, 3.674, 3.989], [0.0, 3.674, 0.665], [-1.591, 4.593, 6.649], [-1.591, 4.593, 8.643], [0.0, 3.674, 9.308], [0.0, 3.674, 5.984], [3.182, 1.837, 1.33], [3.182, 1.837, 3.324], [4.773, 0.919, 3.989], [4.773, 0.919, 0.665], [3.182, 1.837, 6.649], [3.182, 1.837, 8.643], [4.773, 0.919, 9.308], [4.773, 0.919, 5.984], [1.591, 4.593, 1.33], [1.591, 4.593, 3.324], [3.182, 3.674, 3.989], [3.182, 3.674, 0.665], [1.591, 4.593, 6.649], [1.591, 4.593, 8.643], [3.182, 3.674, 9.308], [3.182, 3.674, 5.984]]}, "structure_after_relaxing": {"cell_A": [[6.364, 0.0, 0.0], [-3.182, 5.511, 0.0], [0.0, 0.0, 10.707]], "symbols": ["Mg", "O", "Zn", "O", "Zn", "O", "Zn", "O", "Cd", "O", "Zn", "O", "Zn", "O", "Zn", "O", "Zn", "O", "Zn", "O", "Zn", "O", "Mg", "O", "Zn", "O", "Zn", "O", "Mg", "O", "Zn", "O"], "positions_A": [[0.009, 1.843, 1.337], [0.006, 1.836, 3.305], [1.586, 0.964, 4.095], [1.581, 1.038, 0.57], [-0.024, 1.832, 6.721], [-0.027, 1.828, 8.677], [1.595, 0.937, 9.326], [1.59, 0.937, 6.05], [-1.59, 4.598, 1.444], [-1.592, 4.592, 3.595], [0.032, 3.639, 4.095], [0.097, 3.61, 0.577], [-1.592, 4.586, 6.683], [-1.589, 4.595, 8.664], [0.021, 3.678, 9.336], [0.02, 3.667, 6.049], [3.184, 1.831, 1.327], [3.175, 1.834, 3.31], [4.775, 0.92, 4.011], [4.791, 0.929, 0.655], [3.207, 1.831, 6.711], [3.21, 1.827, 8.667], [4.771, 0.918, 9.392], [4.775, 0.899, 5.978], [1.586, 4.6, 1.337], [1.588, 4.581, 3.319], [3.145, 3.643, 4.086], [3.079, 3.619, 0.563], [1.591, 4.596, 6.706], [1.589, 4.631, 8.65], [3.161, 3.675, 9.32], [3.161, 3.668, 6.044]]}}, "second_layer": {"material": "ZnO", "cell": "four atoms", "unstrained_a_by_Vegards_law_A": 3.228, "mean_strain_in_plane_percent": -1.43, "strain_along_growth_axis_percent": 1.45, "mean_tensile_stress_in_plane_GPa": -3.3, "mean_bond_lengths_A": {"Zn–O": 1.96}, "band_gap_eV": {"HSE06": 2.476, "HSE06 with spin–orbit coupling": 2.459}, "HSE06_valleys_above_conduction_edge_eV": {"Γ": [0.0], "U": [4.8, 4.8, 4.8], "M": [5.43, 5.43, 5.43], "K": [6.59]}, "r2SCAN_splitting_of_top_two_valence_bands_eV": 0.031, "structure_before_relaxing": {"cell_A": [[3.182, 0.0, 0.0], [-1.591, 2.756, 0.0], [0.0, 0.0, 5.259]], "symbols": ["Zn", "O", "Zn", "O"], "positions_A": [[0.0, 1.837, 1.315], [0.0, 1.837, 3.287], [1.591, 0.919, 3.944], [1.591, 0.919, 0.657]]}, "structure_after_relaxing": {"cell_A": [[3.182, 0.0, 0.0], [-1.591, 2.756, 0.0], [0.0, 0.0, 5.29]], "symbols": ["Zn", "O", "Zn", "O"], "positions_A": [[0.0, 1.837, 1.333], [0.0, 1.837, 3.295], [1.591, 0.919, 3.978], [1.591, 0.919, 0.651]]}}, "superlattice_before_relaxing": {"cell_A": [[6.364, 0.0, 0.0], [-3.182, 5.511, 0.0], [0.0, 0.0, 31.929]], "symbols": ["Mg", "O", "Zn", "O", "Zn", "O", "Zn", "O", "Cd", "O", "Zn", "O", "Zn", "O", "Zn", "O", "Zn", "O", "Zn", "O", "Zn", "O", "Mg", "O", "Zn", "O", "Zn", "O", "Mg", "O", "Zn", "O", "Mg", "O", "Zn", "O", "Cd", "O", "Zn", "O", "Zn", "O", "Zn", "O", "Zn", "O", "Zn", "O", "Zn", "O", "Zn", "O", "Zn", "O", "Zn", "O", "Zn", "O", "Zn", "O", "Zn", "O", "Zn", "O", "Zn", "O", "Zn", "O", "Zn", "O", "Zn", "O", "Zn", "O", "Zn", "O", "Zn", "O", "Zn", "O", "Zn", "O", "Zn", "O", "Zn", "O", "Zn", "O", "Zn", "O", "Zn", "O", "Zn", "O", "Zn", "O"], "positions_A": [[0.009, 1.843, 1.337], [0.006, 1.836, 3.305], [1.586, 0.964, 4.095], [1.581, 1.038, 0.57], [-0.024, 1.832, 6.721], [-0.027, 1.828, 8.677], [1.595, 0.937, 9.326], [1.59, 0.937, 6.05], [-1.59, 4.598, 1.444], [-1.592, 4.592, 3.595], [0.032, 3.639, 4.095], [0.097, 3.61, 0.577], [-1.592, 4.586, 6.683], [-1.589, 4.595, 8.664], [0.021, 3.678, 9.336], [0.02, 3.667, 6.049], [3.184, 1.831, 1.327], [3.175, 1.834, 3.31], [4.775, 0.92, 4.011], [4.791, 0.929, 0.655], [3.207, 1.831, 6.711], [3.21, 1.827, 8.667], [4.771, 0.918, 9.392], [4.775, 0.899, 5.978], [1.586, 4.6, 1.337], [1.588, 4.581, 3.319], [3.145, 3.643, 4.086], [3.079, 3.619, 0.563], [1.591, 4.596, 6.706], [1.589, 4.631, 8.65], [3.161, 3.675, 9.32], [3.161, 3.668, 6.044], [0.009, 1.843, 12.044], [0.006, 1.836, 14.011], [1.586, 0.964, 14.802], [1.581, 1.038, 11.276], [-1.59, 4.598, 12.151], [-1.592, 4.592, 14.302], [0.032, 3.639, 14.801], [0.097, 3.61, 11.284], [3.184, 1.831, 12.034], [3.175, 1.834, 14.017], [4.775, 0.92, 14.717], [4.791, 0.929, 11.362], [1.586, 4.6, 12.044], [1.588, 4.581, 14.026], [3.145, 3.643, 14.792], [3.079, 3.619, 11.27], [0.0, 1.837, 17.393], [0.0, 1.837, 19.355], [1.591, 0.919, 20.038], [1.591, 0.919, 16.711], [0.0, 1.837, 22.683], [0.0, 1.837, 24.645], [1.591, 0.919, 25.327], [1.591, 0.919, 22.0], [0.0, 1.837, 27.972], [0.0, 1.837, 29.935], [1.591, 0.919, 30.617], [1.591, 0.919, 27.29], [-1.591, 4.593, 17.393], [-1.591, 4.593, 19.355], [-0.0, 3.674, 20.038], [-0.0, 3.674, 16.711], [-1.591, 4.593, 22.683], [-1.591, 4.593, 24.645], [-0.0, 3.674, 25.327], [-0.0, 3.674, 22.0], [-1.591, 4.593, 27.972], [-1.591, 4.593, 29.935], [-0.0, 3.674, 30.617], [-0.0, 3.674, 27.29], [3.182, 1.837, 17.393], [3.182, 1.837, 19.355], [4.773, 0.919, 20.038], [4.773, 0.919, 16.711], [3.182, 1.837, 22.683], [3.182, 1.837, 24.645], [4.773, 0.919, 25.327], [4.773, 0.919, 22.0], [3.182, 1.837, 27.972], [3.182, 1.837, 29.935], [4.773, 0.919, 30.617], [4.773, 0.919, 27.29], [1.591, 4.593, 17.393], [1.591, 4.593, 19.355], [3.182, 3.674, 20.038], [3.182, 3.674, 16.711], [1.591, 4.593, 22.683], [1.591, 4.593, 24.645], [3.182, 3.674, 25.327], [3.182, 3.674, 22.0], [1.591, 4.593, 27.972], [1.591, 4.593, 29.935], [3.182, 3.674, 30.617], [3.182, 3.674, 27.29]]}, "superlattice_after_relaxing": {"cell_A": [[6.364, 0.0, 0.0], [-3.182, 5.511, 0.0], [0.0, 0.0, 31.929]], "symbols": ["Mg", "O", "Zn", "O", "Zn", "O", "Zn", "O", "Cd", "O", "Zn", "O", "Zn", "O", "Zn", "O", "Zn", "O", "Zn", "O", "Zn", "O", "Mg", "O", "Zn", "O", "Zn", "O", "Mg", "O", "Zn", "O", "Mg", "O", "Zn", "O", "Cd", "O", "Zn", "O", "Zn", "O", "Zn", "O", "Zn", "O", "Zn", "O", "Zn", "O", "Zn", "O", "Zn", "O", "Zn", "O", "Zn", "O", "Zn", "O", "Zn", "O", "Zn", "O", "Zn", "O", "Zn", "O", "Zn", "O", "Zn", "O", "Zn", "O", "Zn", "O", "Zn", "O", "Zn", "O", "Zn", "O", "Zn", "O", "Zn", "O", "Zn", "O", "Zn", "O", "Zn", "O", "Zn", "O", "Zn", "O"], "positions_A": [[0.008, 1.842, 1.349], [-0.001, 1.834, 3.317], [1.577, 0.965, 4.107], [1.582, 1.036, 0.613], [-0.026, 1.83, 6.732], [-0.035, 1.819, 8.685], [1.59, 0.929, 9.324], [1.585, 0.936, 6.062], [-1.588, 4.596, 1.48], [-1.597, 4.588, 3.628], [0.032, 3.634, 4.108], [0.097, 3.608, 0.615], [-1.593, 4.584, 6.682], [-1.592, 4.59, 8.662], [0.016, 3.672, 9.329], [0.023, 3.665, 6.063], [3.183, 1.83, 1.358], [3.173, 1.83, 3.34], [4.774, 0.919, 4.037], [4.789, 0.927, 0.692], [3.2, 1.829, 6.724], [3.208, 1.819, 8.676], [4.765, 0.911, 9.395], [4.771, 0.898, 6.0], [1.586, 4.596, 1.362], [1.586, 4.582, 3.345], [3.139, 3.639, 4.107], [3.082, 3.616, 0.604], [1.587, 4.599, 6.714], [1.585, 4.63, 8.654], [3.158, 3.671, 9.311], [3.153, 3.667, 6.064], [0.012, 1.846, 12.022], [0.006, 1.84, 13.987], [1.586, 0.968, 14.769], [1.583, 1.038, 11.273], [-1.59, 4.596, 12.135], [-1.591, 4.593, 14.284], [0.04, 3.645, 14.769], [0.099, 3.61, 11.276], [3.187, 1.832, 12.023], [3.179, 1.838, 14.005], [4.778, 0.922, 14.7], [4.795, 0.932, 11.356], [1.588, 4.602, 12.026], [1.591, 4.59, 14.006], [3.141, 3.65, 14.768], [3.079, 3.617, 11.26], [-0.009, 1.832, 17.403], [-0.004, 1.835, 19.359], [1.593, 0.915, 20.027], [1.592, 0.938, 16.725], [0.005, 1.84, 22.681], [0.004, 1.84, 24.64], [1.592, 0.918, 25.325], [1.592, 0.918, 21.99], [-0.002, 1.836, 27.963], [-0.01, 1.832, 29.922], [1.597, 0.932, 30.598], [1.591, 0.916, 27.285], [-1.59, 4.594, 17.362], [-1.59, 4.594, 19.332], [-0.002, 3.678, 20.027], [0.017, 3.666, 16.726], [-1.59, 4.593, 22.678], [-1.59, 4.593, 24.638], [-0.001, 3.675, 25.325], [0.0, 3.675, 21.989], [-1.59, 4.594, 27.981], [-1.588, 4.594, 29.945], [0.014, 3.673, 30.6], [-0.002, 3.676, 27.285], [3.196, 1.832, 17.4], [3.189, 1.835, 19.357], [4.774, 0.919, 20.057], [4.776, 0.921, 16.667], [3.179, 1.84, 22.681], [3.18, 1.839, 24.641], [4.775, 0.92, 25.313], [4.774, 0.919, 22.012], [3.187, 1.835, 27.956], [3.197, 1.83, 29.914], [4.772, 0.918, 30.639], [4.776, 0.92, 27.27], [1.593, 4.608, 17.399], [1.592, 4.601, 19.357], [3.186, 3.677, 20.027], [3.168, 3.667, 16.725], [1.592, 4.588, 22.681], [1.592, 4.59, 24.641], [3.184, 3.676, 25.325], [3.184, 3.675, 21.989], [1.591, 4.599, 27.956], [1.592, 4.609, 29.914], [3.172, 3.669, 30.587], [3.186, 3.677, 27.285]]}, "run_times": ["r²SCAN+rVV10 relaxation of a strained layer in VASP, 2 runs (4 to 32 atoms): 108 to 1,525 s each on 16 vCPUs (AMD EPYC).", "r²SCAN and HSE06 levels of a strained layer in VASP, 2 runs (4 to 32 atoms): 408 to 2,031 s each on 16 vCPUs (AMD EPYC).", "r²SCAN levels of a strained layer, without and with spin–orbit coupling, in VASP, 2 runs (4 to 32 atoms): 99 to 1,619 s each on 16 vCPUs (AMD EPYC).", "r²SCAN relaxation of the superlattice in VASP, 2 runs (96 atoms): 2,520 to 4,024 s each on 60 vCPUs (AMD EPYC, Intel Xeon)."]}